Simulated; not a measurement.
{"material": "amorphous Ta₀.₈Hf₀.₂O₂.₄ on GaN", "family": "amorphous insulators on GaN and silicon carbide", "design": {"channel": "GaN", "host": "Ta", "guest": "Hf", "share": 0.2, "nitrogen": 0}, "what": "one periodic stack of amorphous Ta₀.₈Hf₀.₂O₂.₄ and GaN(0001), with two interfaces", "formula": "Ga120Hf6Ta24H18N120O81", "method": "Quenched from the melt with the learned potential PET-MAD, and partly relaxed in r²SCAN with the channel's inner planes held. The barriers use this stack's line-up, HSE06 edges for the channel, and dielectric-dependent PBE0 edges for the vibrating glass. The channel is two mirrored halves, whose backs are capped with hydrogen and face each other across a gap.", "check_against_measurements": {"summary": "Barriers for holes were compared with 18 photoemission values from three groups, mostly of simple oxides on GaN. A change of insulator within one group's values was 0.63 eV off, against 1.03 eV for predicting no change, but among the metal oxides alone it was hardly better than predicting no change. Barriers for electrons failed the same check (1.6 eV off, no better than no change), and oxynitrides, the interface's own dipole and the other properties are unchecked.", "properties": {"barrier for holes": {"bar": "missed, with an error in a change of 0.63 eV, where 0.5 was allowed and predicting no change gives 1.03", "least_change_taken_as_resolved": "0.65 eV"}}, "failed": {"barrier for electrons": "an error in a change of 1.63 eV, against a bar of 0.50 and 1.60 for predicting no change"}}, "known_limit": "Against 12 measured cases on GaN and SiC, ten of this method's conduction edges were within about 0.8 eV, as often high as low. MgO's was about 3 eV too low, and that of an oxide of Al and Ti 1.5 eV too high. So a change in the barrier for electrons between insulators was no better than predicting none.", "caveats": ["By our own rule, a cell is partly crystallised if its cations' strongest Bragg peak is over half a perfect crystal's. Glassy ones have 0.15 to 0.4 of it, and some lie between.", "The hybrid's gaps of these glasses can miss those of real films by about 2 eV either way. Silica's is 9.9 eV against a measured 8.9 (Afanas'ev and Stesmans, 2000), and MgO's barriers on GaN are 2.3 eV for holes and 0.1 for electrons, against a measured 1.2 and 2.8 (Supardan and colleagues, 2019)."], "against_photoemission": "This very pair wasn't compared. In the check's Ta₂O₅ on GaN, the insulator's conduction edge over the channel's valence edge is 0.78 eV above one group's measured value, and the barrier for holes is 0.44 eV above one group's measured value. This design may miss by another amount.", "quench_ps": 13.8, "partly_crystallised": false, "strongest_bragg_peak_of_the_cations": 0.283, "barriers_ev": {"electrons": 1.433, "holes": 1.166}, "r2scan_gap_at_one_k_point_ev": 2.428, "largest_force_left_ev_angstrom": 0.067, "structure_from_learned_potential": {"lattice_angstrom": [[9.567, 5.524, 0.0], [-9.567, 5.524, 0.0], [0.0, 0.0, 45.709]], "sites_fractional": [["Ga", 0.002, 0.5016, 0.6124], ["Ga", 0.1706, 0.8366, 0.6134], ["Ga", 0.0031, 0.0021, 0.6126], ["Ga", 0.1651, 0.3378, 0.6158], ["Ga", 0.337, 0.6725, 0.6141], ["Ga", 0.3342, 0.1757, 0.6169], ["Ga", 0.494, 0.5008, 0.6111], ["Ga", 0.6729, 0.8324, 0.6152], ["Ga", 0.5124, 0.0032, 0.6146], ["Ga", 0.6642, 0.3313, 0.6113], ["Ga", 0.8388, 0.6683, 0.6125], ["Ga", 0.8363, 0.169, 0.6122], ["N", 0.1686, 0.6693, 0.5994], ["N", 0.3409, 0.0079, 0.6029], ["N", 0.1695, 0.1729, 0.6003], ["N", 0.3262, 0.5031, 0.5988], ["N", 0.5078, 0.8349, 0.5999], ["N", 0.498, 0.3346, 0.5993], ["N", 0.6688, 0.6657, 0.6004], ["N", 0.8349, 0.9996, 0.5997], ["N", 0.67, 0.1681, 0.5983], ["N", 0.833, 0.4991, 0.5997], ["N", 0.0046, 0.8364, 0.5989], ["N", 0.0015, 0.3361, 0.5992], ["Ga", 0.1674, 0.667, 0.5569], ["Ga", 0.335, 0.0021, 0.5583], ["Ga", 0.1678, 0.1685, 0.5576], ["Ga", 0.3308, 0.5001, 0.5568], ["Ga", 0.5012, 0.8334, 0.5573], ["Ga", 0.4987, 0.3326, 0.5568], ["Ga", 0.667, 0.6671, 0.5571], ["Ga", 0.8332, 0.9995, 0.557], ["Ga", 0.6669, 0.1661, 0.5563], ["Ga", 0.8334, 0.4997, 0.5567], ["Ga", 0.0011, 0.8341, 0.5566], ["Ga", 0.0009, 0.3337, 0.5569], ["N", 0.0, 0.5, 0.543], ["N", 0.1667, 0.8333, 0.543], ["N", 0.0, 0.0, 0.543], ["N", 0.1667, 0.3333, 0.543], ["N", 0.3333, 0.6667, 0.543], ["N", 0.3333, 0.1667, 0.543], ["N", 0.5, 0.5, 0.543], ["N", 0.6667, 0.8333, 0.543], ["N", 0.5, 0.0, 0.543], ["N", 0.6667, 0.3333, 0.543], ["N", 0.8333, 0.6667, 0.543], ["N", 0.8333, 0.1667, 0.543], ["Ga", 0.0, 0.5, 0.5002], ["Ga", 0.1667, 0.8333, 0.5002], ["Ga", 0.0, 0.0, 0.5002], ["Ga", 0.1667, 0.3333, 0.5002], ["Ga", 0.3333, 0.6667, 0.5002], ["Ga", 0.3333, 0.1667, 0.5002], ["Ga", 0.5, 0.5, 0.5002], ["Ga", 0.6667, 0.8333, 0.5002], ["Ga", 0.5, 0.0, 0.5002], ["Ga", 0.6667, 0.3333, 0.5002], ["Ga", 0.8333, 0.6667, 0.5002], ["Ga", 0.8333, 0.1667, 0.5002], ["N", 0.1667, 0.6667, 0.4862], ["N", 0.3333, 1.0, 0.4862], ["N", 0.1667, 0.1667, 0.4862], ["N", 0.3333, 0.5, 0.4862], ["N", 0.5, 0.8333, 0.4862], ["N", 0.5, 0.3333, 0.4862], ["N", 0.6667, 0.6667, 0.4862], ["N", 0.8333, 1.0, 0.4862], ["N", 0.6667, 0.1667, 0.4862], ["N", 0.8333, 0.5, 0.4862], ["N", 0.0, 0.8333, 0.4862], ["N", 1.0, 0.3333, 0.4862], ["Ga", 0.1667, 0.6667, 0.4434], ["Ga", 0.3333, 1.0, 0.4434], ["Ga", 0.1667, 0.1667, 0.4434], ["Ga", 0.3333, 0.5, 0.4434], ["Ga", 0.5, 0.8333, 0.4434], ["Ga", 0.5, 0.3333, 0.4434], ["Ga", 0.6667, 0.6667, 0.4434], ["Ga", 0.8333, 1.0, 0.4434], ["Ga", 0.6667, 0.1667, 0.4434], ["Ga", 0.8333, 0.5, 0.4434], ["Ga", 0.0, 0.8333, 0.4434], ["Ga", 1.0, 0.3333, 0.4434], ["N", 0.0, 0.5, 0.4294], ["N", 0.1667, 0.8333, 0.4294], ["N", 0.0, 0.0, 0.4294], ["N", 0.1667, 0.3333, 0.4294], ["N", 0.3333, 0.6667, 0.4294], ["N", 0.3333, 0.1667, 0.4294], ["N", 0.5, 0.5, 0.4294], ["N", 0.6667, 0.8333, 0.4294], ["N", 0.5, 0.0, 0.4294], ["N", 0.6667, 0.3333, 0.4294], ["N", 0.8333, 0.6667, 0.4294], ["N", 0.8333, 0.1667, 0.4294], ["Ga", 0.0, 0.5, 0.3865], ["Ga", 0.1667, 0.8333, 0.3865], ["Ga", 0.0, 0.0, 0.3865], ["Ga", 0.1667, 0.3333, 0.3865], ["Ga", 0.3333, 0.6667, 0.3865], ["Ga", 0.3333, 0.1667, 0.3865], ["Ga", 0.5, 0.5, 0.3865], ["Ga", 0.6667, 0.8333, 0.3865], ["Ga", 0.5, 0.0, 0.3865], ["Ga", 0.6667, 0.3333, 0.3865], ["Ga", 0.8333, 0.6667, 0.3865], ["Ga", 0.8333, 0.1667, 0.3865], ["N", 0.1667, 0.6667, 0.3725], ["N", 0.3333, 1.0, 0.3725], ["N", 0.1667, 0.1667, 0.3725], ["N", 0.3333, 0.5, 0.3725], ["N", 0.5, 0.8333, 0.3725], ["N", 0.5, 0.3333, 0.3725], ["N", 0.6667, 0.6667, 0.3725], ["N", 0.8333, 1.0, 0.3725], ["N", 0.6667, 0.1667, 0.3725], ["N", 0.8333, 0.5, 0.3725], ["N", 0.0, 0.8333, 0.3725], ["N", 1.0, 0.3333, 0.3725], ["H", 0.3333, 1.0, 0.3502], ["H", 0.1667, 0.1667, 0.3502], ["H", 0.3333, 0.5, 0.3502], ["H", 0.5, 0.8333, 0.3502], ["H", 0.6667, 0.6667, 0.3502], ["H", 0.6667, 0.1667, 0.3502], ["H", 0.8333, 0.5, 0.3502], ["H", 0.0, 0.8333, 0.3502], ["H", 1.0, 0.3333, 0.3502], ["Ga", 0.0017, 0.5044, 0.0019], ["Ga", 0.1671, 0.8351, 0.0015], ["Ga", 0.9997, 0.0027, 0.0009], ["Ga", 0.1665, 0.3324, 0.9994], ["Ga", 0.3277, 0.6644, 0.0005], ["Ga", 0.3323, 0.1644, 0.0013], ["Ga", 0.4963, 0.5025, 0.9991], ["Ga", 0.6624, 0.8313, 0.0001], ["Ga", 0.5003, 0.0019, 0.0033], ["Ga", 0.6646, 0.3334, 0.9997], ["Ga", 0.8278, 0.6655, 0.9988], ["Ga", 0.8288, 0.1685, 0.9981], ["N", 0.168, 0.6706, 0.0161], ["N", 0.3329, 0.9998, 0.0158], ["N", 0.1676, 0.169, 0.0147], ["N", 0.3299, 0.4988, 0.0138], ["N", 0.4958, 0.8306, 0.0145], ["N", 0.4984, 0.3365, 0.013], ["N", 0.6631, 0.6658, 0.0141], ["N", 0.8295, 0.001, 0.0129], ["N", 0.6667, 0.1699, 0.0152], ["N", 0.8308, 0.5011, 0.0134], ["N", 0.9958, 0.8321, 0.013], ["N", 0.9995, 0.3328, 0.0127], ["Ga", 0.1677, 0.6676, 0.0577], ["Ga", 0.3332, 0.9998, 0.0577], ["Ga", 0.1672, 0.1675, 0.057], ["Ga", 0.333, 0.4997, 0.0566], ["Ga", 0.4993, 0.8324, 0.057], ["Ga", 0.5001, 0.3341, 0.0563], ["Ga", 0.6661, 0.6664, 0.0566], ["Ga", 0.8324, 0.0004, 0.0562], ["Ga", 0.6675, 0.1677, 0.0572], ["Ga", 0.8327, 0.5003, 0.0564], ["Ga", 0.9991, 0.8327, 0.0564], ["Ga", 1.0, 0.3327, 0.0562], ["N", 0.0, 0.5, 0.0708], ["N", 0.1667, 0.8333, 0.0708], ["N", 0.0, 0.0, 0.0708], ["N", 0.1667, 0.3333, 0.0708], ["N", 0.3333, 0.6667, 0.0708], ["N", 0.3333, 0.1667, 0.0708], ["N", 0.5, 0.5, 0.0708], ["N", 0.6667, 0.8333, 0.0708], ["N", 0.5, 0.0, 0.0708], ["N", 0.6667, 0.3333, 0.0708], ["N", 0.8333, 0.6667, 0.0708], ["N", 0.8333, 0.1667, 0.0708], ["Ga", 0.0, 0.5, 0.1136], ["Ga", 0.1667, 0.8333, 0.1136], ["Ga", 0.0, 0.0, 0.1136], ["Ga", 0.1667, 0.3333, 0.1136], ["Ga", 0.3333, 0.6667, 0.1136], ["Ga", 0.3333, 0.1667, 0.1136], ["Ga", 0.5, 0.5, 0.1136], ["Ga", 0.6667, 0.8333, 0.1136], ["Ga", 0.5, 0.0, 0.1136], ["Ga", 0.6667, 0.3333, 0.1136], ["Ga", 0.8333, 0.6667, 0.1136], ["Ga", 0.8333, 0.1667, 0.1136], ["N", 0.1667, 0.6667, 0.1276], ["N", 0.3333, 1.0, 0.1276], ["N", 0.1667, 0.1667, 0.1276], ["N", 0.3333, 0.5, 0.1276], ["N", 0.5, 0.8333, 0.1276], ["N", 0.5, 0.3333, 0.1276], ["N", 0.6667, 0.6667, 0.1276], ["N", 0.8333, 1.0, 0.1276], ["N", 0.6667, 0.1667, 0.1276], ["N", 0.8333, 0.5, 0.1276], ["N", 0.0, 0.8333, 0.1276], ["N", 1.0, 0.3333, 0.1276], ["Ga", 0.1667, 0.6667, 0.1705], ["Ga", 0.3333, 1.0, 0.1705], ["Ga", 0.1667, 0.1667, 0.1705], ["Ga", 0.3333, 0.5, 0.1705], ["Ga", 0.5, 0.8333, 0.1705], ["Ga", 0.5, 0.3333, 0.1705], ["Ga", 0.6667, 0.6667, 0.1705], ["Ga", 0.8333, 1.0, 0.1705], ["Ga", 0.6667, 0.1667, 0.1705], ["Ga", 0.8333, 0.5, 0.1705], ["Ga", 0.0, 0.8333, 0.1705], ["Ga", 1.0, 0.3333, 0.1705], ["N", 0.0, 0.5, 0.1845], ["N", 0.1667, 0.8333, 0.1845], ["N", 0.0, 0.0, 0.1845], ["N", 0.1667, 0.3333, 0.1845], ["N", 0.3333, 0.6667, 0.1845], ["N", 0.3333, 0.1667, 0.1845], ["N", 0.5, 0.5, 0.1845], ["N", 0.6667, 0.8333, 0.1845], ["N", 0.5, 0.0, 0.1845], ["N", 0.6667, 0.3333, 0.1845], ["N", 0.8333, 0.6667, 0.1845], ["N", 0.8333, 0.1667, 0.1845], ["Ga", 0.0, 0.5, 0.2273], ["Ga", 0.1667, 0.8333, 0.2273], ["Ga", 0.0, 0.0, 0.2273], ["Ga", 0.1667, 0.3333, 0.2273], ["Ga", 0.3333, 0.6667, 0.2273], ["Ga", 0.3333, 0.1667, 0.2273], ["Ga", 0.5, 0.5, 0.2273], ["Ga", 0.6667, 0.8333, 0.2273], ["Ga", 0.5, 0.0, 0.2273], ["Ga", 0.6667, 0.3333, 0.2273], ["Ga", 0.8333, 0.6667, 0.2273], ["Ga", 0.8333, 0.1667, 0.2273], ["N", 0.1667, 0.6667, 0.2413], ["N", 0.3333, 1.0, 0.2413], ["N", 0.1667, 0.1667, 0.2413], ["N", 0.3333, 0.5, 0.2413], ["N", 0.5, 0.8333, 0.2413], ["N", 0.5, 0.3333, 0.2413], ["N", 0.6667, 0.6667, 0.2413], ["N", 0.8333, 1.0, 0.2413], ["N", 0.6667, 0.1667, 0.2413], ["N", 0.8333, 0.5, 0.2413], ["N", 0.0, 0.8333, 0.2413], ["N", 1.0, 0.3333, 0.2413], ["H", 0.3333, 1.0, 0.2636], ["H", 0.1667, 0.1667, 0.2636], ["H", 0.3333, 0.5, 0.2636], ["H", 0.5, 0.8333, 0.2636], ["H", 0.6667, 0.6667, 0.2636], ["H", 0.6667, 0.1667, 0.2636], ["H", 0.8333, 0.5, 0.2636], ["H", 0.0, 0.8333, 0.2636], ["H", 1.0, 0.3333, 0.2636], ["Ta", 0.3747, 0.0615, 0.824], ["O", 0.1745, 0.8105, 0.6535], ["O", 0.7638, 0.8247, 0.7766], ["O", 0.8377, 0.1711, 0.6521], ["O", 0.1346, 0.8301, 0.9059], ["Ta", 0.0897, 0.5746, 0.74], ["Ta", 0.2995, 0.0101, 0.9308], ["O", 0.48, 0.1216, 0.9168], ["O", 0.7972, 0.8764, 0.8371], ["O", 0.5738, 0.577, 0.8468], ["O", 0.0414, 0.5602, 0.9644], ["O", 0.0119, 0.1126, 0.8101], ["Ta", 0.3106, 0.4964, 0.9298], ["O", 0.9731, 0.9433, 0.8782], ["O", 0.6205, 0.2871, 0.6502], ["O", 0.886, 0.6907, 0.652], ["Ta", 0.2969, 0.4673, 0.7358], ["O", 0.9282, 0.138, 0.7593], ["O", 0.9678, 0.5803, 0.9161], ["O", 0.3137, 0.893, 0.8037], ["O", 0.3151, 0.9709, 0.7421], ["O", 0.6536, 0.5505, 0.6757], ["O", 0.2755, 0.3149, 0.7062], ["O", 0.4469, 0.6953, 0.9136], ["O", 0.2812, 0.0955, 0.7935], ["Ta", 0.1345, 0.1564, 0.6782], ["O", 0.1181, 0.314, 0.6567], ["O", 0.327, 0.1259, 0.9625], ["O", 0.1873, 0.3367, 0.9572], ["O", 0.5343, 0.8834, 0.7027], ["O", 0.013, 0.4318, 0.7669], ["Ta", 0.0894, 0.1577, 0.9294], ["Ta", 0.2032, 0.916, 0.7718], ["Ta", 0.7817, 0.7296, 0.6854], ["O", 0.6888, 0.5247, 0.7905], ["Ta", 0.6039, 0.4486, 0.8275], ["O", 0.558, 0.9972, 0.6541], ["Ta", 0.6469, 0.6076, 0.9301], ["O", 0.0274, 0.9328, 0.7665], ["O", 0.1835, 0.8446, 0.961], ["Hf", 0.7916, 0.957, 0.8786], ["O", 0.9964, 0.5004, 0.6537], ["Hf", 0.9656, 0.3335, 0.6833], ["O", 0.5296, 0.3112, 0.7041], ["O", 0.727, 0.641, 0.7268], ["Hf", 0.129, 0.4163, 0.8664], ["O", 0.2, 0.0911, 0.9121], ["O", 0.628, 0.8094, 0.9601], ["Hf", 0.7667, 0.2365, 0.8426], ["Hf", 0.727, 0.0038, 0.6811], ["Ta", 0.3774, 0.8454, 0.6817], ["O", 0.0245, 0.0442, 0.9622], ["Ta", 0.6713, 0.1927, 0.9345], ["O", 0.1218, 0.3661, 0.8258], ["Ta", 0.4977, 0.6604, 0.8736], ["O", 0.5655, 0.1207, 0.8323], ["O", 0.9597, 0.7659, 0.701], ["O", 0.1984, 0.7224, 0.7022], ["O", 0.1152, 0.0493, 0.711], ["Ta", 0.0695, 0.8602, 0.8682], ["O", 0.3892, 0.0262, 0.6843], ["Ta", 0.5226, 0.8661, 0.9364], ["O", 0.4803, 0.5176, 0.9576], ["Ta", 0.023, 0.2801, 0.7894], ["O", 0.9513, 0.1442, 0.6978], ["Ta", 0.4524, 0.4189, 0.6839], ["O", 0.1829, 0.5497, 0.9114], ["O", 0.4564, 0.56, 0.7073], ["O", 0.025, 0.0103, 0.6525], ["O", 0.7221, 0.4072, 0.8482], ["O", 0.9497, 0.5085, 0.7066], ["O", 0.344, 0.8486, 0.9237], ["O", 0.81, 0.1886, 0.9587], ["O", 0.6543, 0.3164, 0.9595], ["O", 0.2792, 0.6231, 0.7474], ["O", 0.0368, 0.8632, 0.8242], ["O", 0.1998, 0.3428, 0.7661], ["O", 0.3124, 0.6484, 0.9594], ["O", 0.6958, 0.7489, 0.9018], ["O", 0.4468, 0.2837, 0.8276], ["O", 0.2646, 0.995, 0.8577], ["O", 0.7327, 0.1932, 0.6989], ["O", 0.4287, 0.4807, 0.6482], ["Ta", 0.1487, 0.6808, 0.9348], ["O", 0.9556, 0.4278, 0.8637], ["O", 0.7812, 0.6567, 0.9591], ["Ta", 0.5676, 0.1881, 0.6844], ["O", 0.8469, 0.1364, 0.8605], ["O", 0.718, 0.8356, 0.6561], ["O", 0.6534, 0.0016, 0.9126], ["O", 0.784, 0.8848, 0.709], ["O", 0.5259, 0.0064, 0.9629], ["Hf", 0.9508, 0.0071, 0.7352], ["Ta", 0.9219, 0.9239, 0.807], ["O", 0.6932, 0.4989, 0.9069], ["O", 0.36, 0.7161, 0.6534], ["O", 0.757, 0.2939, 0.9003], ["Ta", 0.8463, 0.4958, 0.8868], ["O", 0.4723, 0.5554, 0.7632], ["O", 0.081, 0.7139, 0.7608], ["O", 0.8507, 0.2576, 0.8052], ["O", 0.923, 0.0903, 0.9121], ["O", 0.9274, 0.6681, 0.8653], ["O", 0.3162, 0.5828, 0.86], ["Ta", 0.0294, 0.6715, 0.6776], ["O", 0.1812, 0.3321, 0.9021], ["Ta", 0.6619, 0.64, 0.7631], ["O", 0.3135, 0.211, 0.6577], ["O", 0.58, 0.8432, 0.8643], ["O", 0.4515, 0.4924, 0.9043], ["O", 0.1269, 0.4316, 0.7126]]}, "structure_after_r2scan": {"lattice_angstrom": [[9.567, 5.524, 0.0], [-9.567, 5.524, 0.0], [0.0, 0.0, 45.709]], "sites_fractional": [["Ga", 0.0007, 0.4983, 0.6124], ["Ga", 0.1681, 0.8336, 0.6147], ["Ga", 0.0018, 0.0002, 0.6123], ["Ga", 0.165, 0.3354, 0.6164], ["Ga", 0.3365, 0.6734, 0.6163], ["Ga", 0.3327, 0.1724, 0.6164], ["Ga", 0.4922, 0.4989, 0.6114], ["Ga", 0.6718, 0.8299, 0.6152], ["Ga", 0.5127, 0.0012, 0.6157], ["Ga", 0.6646, 0.3302, 0.6108], ["Ga", 0.837, 0.6659, 0.6122], ["Ga", 0.8351, 0.1655, 0.6128], ["N", 0.1681, 0.6679, 0.6002], ["N", 0.3397, 0.0042, 0.6035], ["N", 0.1689, 0.1713, 0.6002], ["N", 0.3251, 0.5039, 0.5995], ["N", 0.5065, 0.8331, 0.6006], ["N", 0.4973, 0.3328, 0.5994], ["N", 0.6671, 0.6631, 0.6003], ["N", 0.8336, 0.9969, 0.5996], ["N", 0.6698, 0.1661, 0.5985], ["N", 0.8331, 0.4979, 0.5993], ["N", 0.0038, 0.8343, 0.5991], ["N", 0.0008, 0.333, 0.5995], ["Ga", 0.1678, 0.667, 0.5575], ["Ga", 0.3348, 0.0013, 0.5586], ["Ga", 0.1677, 0.1684, 0.5575], ["Ga", 0.3303, 0.5006, 0.5573], ["Ga", 0.5008, 0.833, 0.5578], ["Ga", 0.4986, 0.3326, 0.5568], ["Ga", 0.6667, 0.6668, 0.5571], ["Ga", 0.8329, 0.9993, 0.5571], ["Ga", 0.6669, 0.1656, 0.5566], ["Ga", 0.8336, 0.4997, 0.5566], ["Ga", 0.0013, 0.8339, 0.5568], ["Ga", 0.0008, 0.3332, 0.5571], ["N", 0.0, 0.5, 0.543], ["N", 0.1667, 0.8333, 0.543], ["N", 0.0, 0.0, 0.543], ["N", 0.1667, 0.3333, 0.543], ["N", 0.3333, 0.6667, 0.543], ["N", 0.3333, 0.1667, 0.543], ["N", 0.5, 0.5, 0.543], ["N", 0.6667, 0.8333, 0.543], ["N", 0.5, 0.0, 0.543], ["N", 0.6667, 0.3333, 0.543], ["N", 0.8333, 0.6667, 0.543], ["N", 0.8333, 0.1667, 0.543], ["Ga", 0.0, 0.5, 0.5002], ["Ga", 0.1667, 0.8333, 0.5002], ["Ga", 0.0, 0.0, 0.5002], ["Ga", 0.1667, 0.3333, 0.5002], ["Ga", 0.3333, 0.6667, 0.5002], ["Ga", 0.3333, 0.1667, 0.5002], ["Ga", 0.5, 0.5, 0.5002], ["Ga", 0.6667, 0.8333, 0.5002], ["Ga", 0.5, 0.0, 0.5002], ["Ga", 0.6667, 0.3333, 0.5002], ["Ga", 0.8333, 0.6667, 0.5002], ["Ga", 0.8333, 0.1667, 0.5002], ["N", 0.1667, 0.6667, 0.4862], ["N", 0.3333, 1.0, 0.4862], ["N", 0.1667, 0.1667, 0.4862], ["N", 0.3333, 0.5, 0.4862], ["N", 0.5, 0.8333, 0.4862], ["N", 0.5, 0.3333, 0.4862], ["N", 0.6667, 0.6667, 0.4862], ["N", 0.8333, 1.0, 0.4862], ["N", 0.6667, 0.1667, 0.4862], ["N", 0.8333, 0.5, 0.4862], ["N", 0.0, 0.8333, 0.4862], ["N", 1.0, 0.3333, 0.4862], ["Ga", 0.1667, 0.6667, 0.4434], ["Ga", 0.3333, 1.0, 0.4434], ["Ga", 0.1667, 0.1667, 0.4434], ["Ga", 0.3333, 0.5, 0.4434], ["Ga", 0.5, 0.8333, 0.4434], ["Ga", 0.5, 0.3333, 0.4434], ["Ga", 0.6667, 0.6667, 0.4434], ["Ga", 0.8333, 1.0, 0.4434], ["Ga", 0.6667, 0.1667, 0.4434], ["Ga", 0.8333, 0.5, 0.4434], ["Ga", 0.0, 0.8333, 0.4434], ["Ga", 1.0, 0.3333, 0.4434], ["N", 0.0, 0.5, 0.4294], ["N", 0.1667, 0.8333, 0.4294], ["N", 0.0, 0.0, 0.4294], ["N", 0.1667, 0.3333, 0.4294], ["N", 0.3333, 0.6667, 0.4294], ["N", 0.3333, 0.1667, 0.4294], ["N", 0.5, 0.5, 0.4294], ["N", 0.6667, 0.8333, 0.4294], ["N", 0.5, 0.0, 0.4294], ["N", 0.6667, 0.3333, 0.4294], ["N", 0.8333, 0.6667, 0.4294], ["N", 0.8333, 0.1667, 0.4294], ["Ga", 0.0, 0.5, 0.3865], ["Ga", 0.1667, 0.8333, 0.3865], ["Ga", 0.0, 0.0, 0.3865], ["Ga", 0.1667, 0.3333, 0.3865], ["Ga", 0.3333, 0.6667, 0.3865], ["Ga", 0.3333, 0.1667, 0.3865], ["Ga", 0.5, 0.5, 0.3865], ["Ga", 0.6667, 0.8333, 0.3865], ["Ga", 0.5, 0.0, 0.3865], ["Ga", 0.6667, 0.3333, 0.3865], ["Ga", 0.8333, 0.6667, 0.3865], ["Ga", 0.8333, 0.1667, 0.3865], ["N", 0.1667, 0.6667, 0.3725], ["N", 0.3333, 1.0, 0.3725], ["N", 0.1667, 0.1667, 0.3725], ["N", 0.3333, 0.5, 0.3725], ["N", 0.5, 0.8333, 0.3725], ["N", 0.5, 0.3333, 0.3725], ["N", 0.6667, 0.6667, 0.3725], ["N", 0.8333, 1.0, 0.3725], ["N", 0.6667, 0.1667, 0.3725], ["N", 0.8333, 0.5, 0.3725], ["N", 0.0, 0.8333, 0.3725], ["N", 1.0, 0.3333, 0.3725], ["H", 0.3333, 1.0, 0.3502], ["H", 0.1667, 0.1667, 0.3502], ["H", 0.3333, 0.5, 0.3502], ["H", 0.5, 0.8333, 0.3502], ["H", 0.6667, 0.6667, 0.3502], ["H", 0.6667, 0.1667, 0.3502], ["H", 0.8333, 0.5, 0.3502], ["H", 0.0, 0.8333, 0.3502], ["H", 1.0, 0.3333, 0.3502], ["Ga", 0.0026, 0.5037, 0.0011], ["Ga", 0.168, 0.8341, 0.0009], ["Ga", 0.0004, 0.0021, 0.0005], ["Ga", 0.1677, 0.3312, 0.9991], ["Ga", 0.3287, 0.663, 0.0002], ["Ga", 0.3326, 0.1627, 0.0004], ["Ga", 0.4977, 0.5017, 0.9991], ["Ga", 0.6637, 0.8305, 0.0001], ["Ga", 0.5013, 0.0004, 0.0029], ["Ga", 0.665, 0.3315, 0.9992], ["Ga", 0.8286, 0.6643, 0.9985], ["Ga", 0.83, 0.1675, 0.9981], ["N", 0.1689, 0.6697, 0.0156], ["N", 0.3337, 0.9988, 0.0154], ["N", 0.1686, 0.168, 0.0144], ["N", 0.3312, 0.4979, 0.0137], ["N", 0.4966, 0.8294, 0.0144], ["N", 0.4988, 0.3347, 0.0127], ["N", 0.6644, 0.6649, 0.014], ["N", 0.8308, 0.0004, 0.013], ["N", 0.6674, 0.1686, 0.015], ["N", 0.8317, 0.4997, 0.0131], ["N", 0.997, 0.8315, 0.0127], ["N", 0.0009, 0.3327, 0.0125], ["Ga", 0.1677, 0.6676, 0.0574], ["Ga", 0.3333, 0.9998, 0.0574], ["Ga", 0.1674, 0.1674, 0.0568], ["Ga", 0.3331, 0.4996, 0.0565], ["Ga", 0.4993, 0.8323, 0.0569], ["Ga", 0.5, 0.3338, 0.056], ["Ga", 0.6663, 0.6663, 0.0566], ["Ga", 0.8326, 0.0004, 0.0562], ["Ga", 0.6675, 0.1676, 0.057], ["Ga", 0.8328, 0.5001, 0.0562], ["Ga", 0.9992, 0.8326, 0.0562], ["Ga", 0.0002, 0.3328, 0.056], ["N", 0.0, 0.5, 0.0708], ["N", 0.1667, 0.8333, 0.0708], ["N", 0.0, 0.0, 0.0708], ["N", 0.1667, 0.3333, 0.0708], ["N", 0.3333, 0.6667, 0.0708], ["N", 0.3333, 0.1667, 0.0708], ["N", 0.5, 0.5, 0.0708], ["N", 0.6667, 0.8333, 0.0708], ["N", 0.5, 0.0, 0.0708], ["N", 0.6667, 0.3333, 0.0708], ["N", 0.8333, 0.6667, 0.0708], ["N", 0.8333, 0.1667, 0.0708], ["Ga", 0.0, 0.5, 0.1136], ["Ga", 0.1667, 0.8333, 0.1136], ["Ga", 0.0, 0.0, 0.1136], ["Ga", 0.1667, 0.3333, 0.1136], ["Ga", 0.3333, 0.6667, 0.1136], ["Ga", 0.3333, 0.1667, 0.1136], ["Ga", 0.5, 0.5, 0.1136], ["Ga", 0.6667, 0.8333, 0.1136], ["Ga", 0.5, 0.0, 0.1136], ["Ga", 0.6667, 0.3333, 0.1136], ["Ga", 0.8333, 0.6667, 0.1136], ["Ga", 0.8333, 0.1667, 0.1136], ["N", 0.1667, 0.6667, 0.1276], ["N", 0.3333, 1.0, 0.1276], ["N", 0.1667, 0.1667, 0.1276], ["N", 0.3333, 0.5, 0.1276], ["N", 0.5, 0.8333, 0.1276], ["N", 0.5, 0.3333, 0.1276], ["N", 0.6667, 0.6667, 0.1276], ["N", 0.8333, 1.0, 0.1276], ["N", 0.6667, 0.1667, 0.1276], ["N", 0.8333, 0.5, 0.1276], ["N", 0.0, 0.8333, 0.1276], ["N", 1.0, 0.3333, 0.1276], ["Ga", 0.1667, 0.6667, 0.1705], ["Ga", 0.3333, 1.0, 0.1705], ["Ga", 0.1667, 0.1667, 0.1705], ["Ga", 0.3333, 0.5, 0.1705], ["Ga", 0.5, 0.8333, 0.1705], ["Ga", 0.5, 0.3333, 0.1705], ["Ga", 0.6667, 0.6667, 0.1705], ["Ga", 0.8333, 1.0, 0.1705], ["Ga", 0.6667, 0.1667, 0.1705], ["Ga", 0.8333, 0.5, 0.1705], ["Ga", 0.0, 0.8333, 0.1705], ["Ga", 1.0, 0.3333, 0.1705], ["N", 0.0, 0.5, 0.1845], ["N", 0.1667, 0.8333, 0.1845], ["N", 0.0, 0.0, 0.1845], ["N", 0.1667, 0.3333, 0.1845], ["N", 0.3333, 0.6667, 0.1845], ["N", 0.3333, 0.1667, 0.1845], ["N", 0.5, 0.5, 0.1845], ["N", 0.6667, 0.8333, 0.1845], ["N", 0.5, 0.0, 0.1845], ["N", 0.6667, 0.3333, 0.1845], ["N", 0.8333, 0.6667, 0.1845], ["N", 0.8333, 0.1667, 0.1845], ["Ga", 0.0, 0.5, 0.2273], ["Ga", 0.1667, 0.8333, 0.2273], ["Ga", 0.0, 0.0, 0.2273], ["Ga", 0.1667, 0.3333, 0.2273], ["Ga", 0.3333, 0.6667, 0.2273], ["Ga", 0.3333, 0.1667, 0.2273], ["Ga", 0.5, 0.5, 0.2273], ["Ga", 0.6667, 0.8333, 0.2273], ["Ga", 0.5, 0.0, 0.2273], ["Ga", 0.6667, 0.3333, 0.2273], ["Ga", 0.8333, 0.6667, 0.2273], ["Ga", 0.8333, 0.1667, 0.2273], ["N", 0.1667, 0.6667, 0.2413], ["N", 0.3333, 1.0, 0.2413], ["N", 0.1667, 0.1667, 0.2413], ["N", 0.3333, 0.5, 0.2413], ["N", 0.5, 0.8333, 0.2413], ["N", 0.5, 0.3333, 0.2413], ["N", 0.6667, 0.6667, 0.2413], ["N", 0.8333, 1.0, 0.2413], ["N", 0.6667, 0.1667, 0.2413], ["N", 0.8333, 0.5, 0.2413], ["N", 0.0, 0.8333, 0.2413], ["N", 1.0, 0.3333, 0.2413], ["H", 0.3333, 1.0, 0.2636], ["H", 0.1667, 0.1667, 0.2636], ["H", 0.3333, 0.5, 0.2636], ["H", 0.5, 0.8333, 0.2636], ["H", 0.6667, 0.6667, 0.2636], ["H", 0.6667, 0.1667, 0.2636], ["H", 0.8333, 0.5, 0.2636], ["H", 0.0, 0.8333, 0.2636], ["H", 1.0, 0.3333, 0.2636], ["Ta", 0.3851, 0.0428, 0.8191], ["O", 0.1573, 0.8003, 0.6548], ["O", 0.7906, 0.811, 0.7722], ["O", 0.8447, 0.1601, 0.6526], ["O", 0.1398, 0.8248, 0.9042], ["Ta", 0.0801, 0.5483, 0.7397], ["Ta", 0.3007, 0.0039, 0.9301], ["O", 0.4812, 0.117, 0.9165], ["O", 0.8173, 0.8959, 0.8313], ["O", 0.5689, 0.5563, 0.8465], ["O", 0.0421, 0.5559, 0.9633], ["O", 0.0699, 0.1236, 0.8135], ["Ta", 0.316, 0.4924, 0.9299], ["O", 0.9801, 0.9298, 0.8746], ["O", 0.6304, 0.289, 0.6499], ["O", 0.8765, 0.6802, 0.6519], ["Ta", 0.3026, 0.4632, 0.7351], ["O", 0.9429, 0.0901, 0.7672], ["O", 0.9735, 0.573, 0.9137], ["O", 0.3148, 0.8673, 0.7994], ["O", 0.3197, 0.9116, 0.733], ["O", 0.6447, 0.5329, 0.6734], ["O", 0.2731, 0.3022, 0.7065], ["O", 0.4544, 0.6914, 0.913], ["O", 0.3213, 0.083, 0.7838], ["Ta", 0.1315, 0.1466, 0.6785], ["O", 0.1178, 0.307, 0.6571], ["O", 0.3228, 0.122, 0.9615], ["O", 0.1911, 0.3342, 0.9571], ["O", 0.5344, 0.8874, 0.7035], ["O", 0.0181, 0.4069, 0.7666], ["Ta", 0.0929, 0.1506, 0.9287], ["Ta", 0.2218, 0.8943, 0.7654], ["Ta", 0.7689, 0.7112, 0.685], ["O", 0.6697, 0.4938, 0.7896], ["Ta", 0.5912, 0.4223, 0.827], ["O", 0.5721, 0.0081, 0.6545], ["Ta", 0.6514, 0.6022, 0.9294], ["O", 0.0571, 0.9242, 0.7636], ["O", 0.1852, 0.8398, 0.9604], ["Hf", 0.8032, 0.9468, 0.875], ["O", 0.9891, 0.4886, 0.6535], ["Hf", 0.9632, 0.322, 0.6836], ["O", 0.5259, 0.2946, 0.7026], ["O", 0.7108, 0.6116, 0.7254], ["Hf", 0.1355, 0.4156, 0.8676], ["O", 0.199, 0.0816, 0.9107], ["O", 0.6324, 0.8089, 0.9603], ["Hf", 0.7748, 0.2284, 0.8398], ["Hf", 0.7257, 0.9936, 0.6818], ["Ta", 0.3641, 0.8431, 0.6869], ["O", 0.0241, 0.0393, 0.9617], ["Ta", 0.673, 0.1867, 0.9343], ["O", 0.1351, 0.3686, 0.8266], ["Ta", 0.5038, 0.6511, 0.8731], ["O", 0.5745, 0.106, 0.8268], ["O", 0.9448, 0.7476, 0.7018], ["O", 0.1792, 0.6938, 0.7016], ["O", 0.1157, 0.03, 0.7092], ["Ta", 0.0781, 0.8482, 0.8646], ["O", 0.3854, 0.0225, 0.6806], ["Ta", 0.5249, 0.8609, 0.9362], ["O", 0.4844, 0.5154, 0.9576], ["Ta", 0.0481, 0.2681, 0.7915], ["O", 0.9529, 0.133, 0.7004], ["Ta", 0.4466, 0.4011, 0.6828], ["O", 0.1889, 0.5457, 0.9107], ["O", 0.4541, 0.5472, 0.7062], ["O", 0.0214, 0.0054, 0.6521], ["O", 0.7186, 0.3904, 0.8471], ["O", 0.9379, 0.4862, 0.7071], ["O", 0.3462, 0.8428, 0.9232], ["O", 0.8117, 0.1828, 0.9586], ["O", 0.6541, 0.3108, 0.9592], ["O", 0.2761, 0.6124, 0.7461], ["O", 0.0423, 0.8565, 0.8212], ["O", 0.2126, 0.3343, 0.766], ["O", 0.3163, 0.6448, 0.9589], ["O", 0.7036, 0.7438, 0.901], ["O", 0.4353, 0.2548, 0.8269], ["O", 0.2738, 0.9754, 0.853], ["O", 0.7371, 0.1871, 0.6988], ["O", 0.4223, 0.472, 0.6481], ["Ta", 0.1503, 0.6766, 0.9337], ["O", 0.9569, 0.4158, 0.8624], ["O", 0.7836, 0.6513, 0.9587], ["Ta", 0.5734, 0.1779, 0.6822], ["O", 0.8425, 0.1283, 0.8614], ["O", 0.7111, 0.8257, 0.656], ["O", 0.653, 0.9987, 0.9128], ["O", 0.7776, 0.8681, 0.709], ["O", 0.5243, 0.0012, 0.9627], ["Hf", 0.9524, 0.9792, 0.7346], ["Ta", 0.9501, 0.9397, 0.8028], ["O", 0.6997, 0.4965, 0.9057], ["O", 0.3563, 0.729, 0.6553], ["O", 0.7622, 0.2911, 0.9009], ["Ta", 0.8481, 0.4864, 0.8851], ["O", 0.4777, 0.5629, 0.7624], ["O", 0.0801, 0.6939, 0.7606], ["O", 0.8669, 0.2359, 0.8045], ["O", 0.9303, 0.0772, 0.9097], ["O", 0.938, 0.6567, 0.8624], ["O", 0.3226, 0.5805, 0.8601], ["Ta", 0.0173, 0.6546, 0.6778], ["O", 0.1874, 0.3276, 0.902], ["Ta", 0.6642, 0.6245, 0.7626], ["O", 0.3112, 0.2051, 0.6573], ["O", 0.5928, 0.8324, 0.8621], ["O", 0.4565, 0.4867, 0.9043], ["O", 0.1269, 0.4199, 0.7124]]}, "definitions": "The barrier for holes is the channel's valence edge less the insulator's, and that for electrons is the insulator's conduction edge less the channel's. By our own rule, the glass's valence edge passes over one filled level for every 20 anions, which in oxides usually puts it 0.2 to 0.7 eV under the highest, and with nitrogen can put it further. Its conduction edge passes over up to as many empty levels that are spread over fewer than ten atoms.", "run_times": ["r²SCAN and HSE06 on the channel's crystal (4 atoms): 11 s on 16 vCPUs (Intel Xeon).", "melt, quench and vibrations of the glass with PET-MAD, 6 runs (102 atoms): 1,448 to 2,273 s each on 4 vCPUs (AMD EPYC).", "r²SCAN relaxation of the glass in the DFT code, 6 runs (102 atoms): 154 to 651 s each on 16 vCPUs (AMD EPYC, Intel Xeon).", "levels of the glass in the DFT code, once with HSE06 and twice with dielectric-dependent PBE0, 6 runs (102 atoms): 283 to 591 s each on 16 vCPUs (AMD EPYC, Intel Xeon).", "melt and quench of the insulator on the channel with PET-MAD, 10 runs (279 atoms): 979 to 2,187 s each on 16 vCPUs (AMD EPYC, Intel Xeon).", "r²SCAN relaxation of the stack in the DFT code, 10 runs (369 atoms): 374 to 699 s each on 16 vCPUs (AMD EPYC)."]}